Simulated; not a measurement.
{"subject": "Diffusion of N as an interstitial along the coincidence interface of Al-terminated θ-CuAl2(001) with Ta-terminated WC-type TaN(0001)", "series": ["Interstitials diffusing along the coincidence interface of Al-terminated θ-CuAl2(001) with Ta-terminated WC-type TaN(0001), in which the moving element changes", "Diffusion of N as an interstitial along interfaces of CuAl2 (θ phase), in which the liner or cap changes"], "method": "Plane-wave PAW r²SCAN, at a cutoff of 510 eV, with no spin–orbit coupling, zero-point energy, tunnelling or entropy. The periodic cell has 198 sites and one defect, 8.5 Å from its images. Its size is fixed, as are the atoms at its second interface, 13.0 Å away through the CuAl2 and 11.0 Å on the other side. The perfect crystal's cell has 96 sites, and meshes that are about as dense. A learned potential proposed the defect's forms and the hops between them, some of several atoms at once, from 4.5 Å into the CuAl2, where heights are negative, to 1.0 Å beyond the interface. The guest wasn't tried on the sites of the TaN or inside that, where it may lie lower. An optimiser of ours then relaxed on r²SCAN's forces the forms that might be lowest, and the forms and saddles of the lowest routes, aiming at 0.03 eV/Å, on 4 k-points and with a Gaussian smearing of 0.25 eV. Those runs had no spin. Hops in which atoms pass from site to site in a ring round the cell, or that take an antisite about half its width from the rest of the defect, were left out. Each relaxed hop was traced from end to end, in steps that move no atom by more than about 1 Å, so a short one may have no points but its ends and its top. No frequencies were calculated. Each energy is a single point on 22 k-points, with a search for lower electronic states, extrapolated from a smearing of 0.15 eV. There the program solves a few k-points and interpolates to the rest, and the search's trials take a coarser mesh. The other methods are such single points on r²SCAN's deciding structures, on 22 k-points, scaled to their own volume of CuAl2: PBEsol (480 eV, lengths × 1.0011) and RPBE (480 eV, lengths × 1.0199). Lengths, charges and moments are r²SCAN's. A route is a chain of hops that carries N on without end, at least partly along the named direction, and its migration barrier is its highest point over that defect's lowest form. Each migration barrier counts from the lowest state in its own cell, so where the interface binds the mover it can have a higher one than the crystal and still carry more.", "known_errors": "In random cases without a gap, a second search, twice as hard and on another potential, changed the easiest direction's value by 0.03 eV on average (2% of the mean value), and by over 0.1 eV in 4 of 32, and the other direction's by 0.02 eV on average (1% of the mean value), and by over 0.1 eV in 3 of 32. In tests, mostly of metals' grain boundaries, a new search in a cell of about twice the area changed the easiest direction's value by 0.15 eV on average (8% of the mean value), and by over 0.1 eV in 7 of 12, and the other direction's by 0.13 eV on average (6% of the mean value), and by over 0.1 eV in 3 of 11. One ordered boundary or interface at 0 K isn't a real one, which is more disordered and has many routes.", "lab_check": "This sort missed its lab check, of activation energies along wires' interfaces. Differences between liners or caps were off by 0.39 eV, or 128% of their measured size. Real liners and caps are often amorphous, and ours are crystals.", "clean_interface": {"method": "r²SCAN", "surface_cells_of_wire_and_partner": [3, 15], "angle_between_their_shortest_lattice_vectors_deg": 15.0, "wire_strain_percent": 0, "partner_principal_strains_percent": [0.1, -3.7], "wire_thickness_A": 13.0, "partner_thickness_A": 11.0, "wire_atoms_in_a_full_layer": 18, "wire_atoms_added_at_the_interface": 3, "wires_outer_layers": [{"atoms": 15, "spacing_from_the_partners_first_layer_A": 2.29}], "pairs_across_the_interface": {"Al-N": {"shortest_A": 3.65}, "Al-Ta": {"shortest_A": 2.73, "within_3.49_A": {"pairs_per_nm2": 41.7, "mean_A": 2.83}}, "Cu-Ta": {"shortest_A": 4.0}}, "work_of_parting_one_layer_within_the_wire_J_m2": 2.36, "found_by": "learned potentials' searches over translations and the number of the wire's formula units, with the lowest forms relaxed in r²SCAN. The orientation and termination were chosen, and the interface was kept sharp.", "antisites": "Unlike atoms of the wire have changed places beside the clean interface, so some may lie on the other element's sites. Sites here are named by their atoms in the clean cell. So a guest or vacancy in such an atom's place is really on the other sublattice, and its binding includes that antisite's removal, while the other element in its place restores the crystal's order."}, "doubts": ["Some of these results are doubtful; see the notes after them."], "in_the_perfect_crystal": [{"defect": "N as an interstitial", "searched": {"PET-MAD": {"starts": 27, "forms": 2, "paths": 62}, "r²SCAN": {"forms": 1, "paths": 1, "further_tops_looked_at": 2}}, "forms": [{"form": "A", "N": {"neighbours_A": {"Al": [1.89, 1.89, 1.89, 1.89]}, "next_atom_beyond_those_A": 3.09, "Voronoi_volume_A3": 10.2}, "over_the_lowest_form_eV": {"r²SCAN": 0.0}}], "main_hops": [{"hop": 1, "between_forms": ["A", "A"], "atoms_that_move_A": [["N", 2.4]], "N_at_the_top": {"neighbours_A": {"Al": [1.88, 1.88, 1.92]}, "next_atom_beyond_those_A": 2.34, "Voronoi_volume_A3": 9.9, "Bader_charge_e": -2.47}, "top_over_its_two_ends_eV": {"r²SCAN": [1.77, 1.77]}, "top_over_the_lowest_form_eV": {"r²SCAN": 1.77}}], "lowest_route_in_any_direction": {"hops_in_a_repeat": 2, "repeat_A": 4.8, "highest_hop": 1, "migration_barrier_eV": {"r²SCAN": 1.77, "PBEsol": 1.55, "RPBE": 1.49}}}], "at_the_interface": [{"defect": "N as an interstitial", "searched": {"PET-MAD": {"starts": 224, "forms": 114, "paths": 762}, "r²SCAN": {"forms": 29, "paths": 17, "further_tops_looked_at": 58}}, "forms": [{"form": "A", "N": {"height_A": -3.03, "neighbours_A": {"Al": [1.86, 1.88, 1.88, 1.96]}, "next_atom_beyond_those_A": 3.25, "Voronoi_volume_A3": 11.1}, "atoms_between_sites": ["Al", "N"], "host_atoms_well_off_their_sites": 1, "over_the_lowest_form_eV": {"r²SCAN": 0.0}}, {"form": "B", "N": {"height_A": -3.04, "neighbours_A": {"Al": [1.86, 1.87, 1.88, 1.98]}, "next_atom_beyond_those_A": 3.16, "Voronoi_volume_A3": 11.1}, "atoms_between_sites": ["Al", "N"], "host_atoms_well_off_their_sites": 1, "over_the_lowest_form_eV": {"r²SCAN": 0.04}}, {"form": "C", "N": {"height_A": -1.82, "neighbours_A": {"Al": [1.87, 1.89, 1.91, 1.94]}, "next_atom_beyond_those_A": 2.96, "Voronoi_volume_A3": 10.5}, "atoms_between_sites": ["Al", "Cu", "N"], "host_atoms_well_off_their_sites": 1, "over_the_lowest_form_eV": {"r²SCAN": 0.54}}, {"form": "D", "N": {"height_A": -1.51, "neighbours_A": {"Al": [1.85, 1.89, 1.89, 1.96]}, "next_atom_beyond_those_A": 2.6, "Voronoi_volume_A3": 10.0}, "over_the_lowest_form_eV": {"r²SCAN": 0.67}}, {"form": "E", "N": {"height_A": -3.03, "neighbours_A": {"Al": [1.89, 1.9, 1.96, 2.0]}, "next_atom_beyond_those_A": 2.72, "Voronoi_volume_A3": 10.7}, "atoms_between_sites": ["Al", "N"], "host_atoms_well_off_their_sites": 1, "over_the_lowest_form_eV": {"r²SCAN": 1.07}}, {"form": "F", "N": {"height_A": -1.15, "neighbours_A": {"Al": [1.8, 1.82, 1.83], "Ta": [2.19]}, "next_atom_beyond_those_A": 2.89, "Voronoi_volume_A3": 10.6}, "over_the_lowest_form_eV": {"r²SCAN": 1.24}}, {"form": "G", "N": {"height_A": -2.27, "neighbours_A": {"Al": [1.85, 1.89, 1.96, 1.96], "Cu": [2.2]}, "next_atom_beyond_those_A": 2.78, "Voronoi_volume_A3": 9.3}, "over_the_lowest_form_eV": {"r²SCAN": 1.48}}], "main_hops": [{"hop": 1, "between_forms": ["E", "C"], "atoms_that_move_A": [["N", 2.12], ["Cu", 1.55], ["Al", 1.3], ["Al", 1.1], ["Al", 0.92]], "N_at_the_top": {"height_A": -2.45, "neighbours_A": {"Al": [1.87, 1.89, 1.9], "Cu": [2.04]}, "next_atom_beyond_those_A": 2.86, "Voronoi_volume_A3": 10.9}, "top_over_its_two_ends_eV": {"r²SCAN": [0.56, 1.09]}, "top_over_the_lowest_form_eV": {"r²SCAN": 1.63}}, {"hop": 2, "between_forms": ["F", "G"], "atoms_that_move_A": [["N", 2.07]], "N_at_the_top": {"height_A": -2.51, "neighbours_A": {"Al": [1.87, 1.96, 2.0, 2.32, 2.33], "Cu": [2.34, 2.48]}, "next_atom_beyond_those_A": 3.23, "Voronoi_volume_A3": 9.2}, "top_over_its_two_ends_eV": {"r²SCAN": [0.53, 0.29]}, "top_over_the_lowest_form_eV": {"r²SCAN": 1.77}}, {"hop": 3, "between_forms": ["G", "D"], "atoms_that_move_A": [["N", 1.75]], "N_at_the_top": {"height_A": -1.86, "neighbours_A": {"Al": [1.8, 1.83, 1.86, 2.23]}, "next_atom_beyond_those_A": 2.75, "Voronoi_volume_A3": 10.6}, "top_over_its_two_ends_eV": {"r²SCAN": [0.31, 1.12]}, "top_over_the_lowest_form_eV": {"r²SCAN": 1.79}}, {"hop": 4, "between_forms": ["F", "C"], "atoms_that_move_A": [["N", 2.95], ["Cu", 1.45]], "N_at_the_top": {"height_A": -2.37, "neighbours_A": {"Al": [1.92, 1.93, 1.96, 2.09, 2.46], "Cu": [2.21]}, "next_atom_beyond_those_A": 3.07, "Voronoi_volume_A3": 9.5}, "top_over_its_two_ends_eV": {"r²SCAN": [0.81, 1.51]}, "top_over_the_lowest_form_eV": {"r²SCAN": 2.05}}], "lowest_route_along_[010]": {"hops_in_a_repeat": 8, "repeat_A": {"[010]": 12.0, "[-100]": 6.0}, "highest_hop": 4, "migration_barrier_eV": {"r²SCAN": 2.05, "PBEsol": 1.82, "RPBE": 1.82}}, "lowest_route_along_[-100]": {"hops_in_a_repeat": 8, "repeat_A": {"[010]": 12.0, "[-100]": 6.0}, "highest_hop": 4, "migration_barrier_eV": {"r²SCAN": 2.05, "PBEsol": 1.82, "RPBE": 1.82}}}], "result": {"in the perfect crystal": {"migration_barrier_eV": {"r²SCAN": 1.77, "PBEsol": 1.55, "RPBE": 1.49}}, "along [010]": {"migration_barrier_eV": {"r²SCAN": 2.05, "PBEsol": 1.82, "RPBE": 1.82}}, "along [-100]": {"migration_barrier_eV": {"r²SCAN": 2.05, "PBEsol": 1.82, "RPBE": 1.82}}, "segregation_energy_eV_negative_if_bound": {"r²SCAN": -0.45, "PBEsol": -0.46, "RPBE": -0.48}, "easiest_top_over_the_lowest_state_in_the_perfect_crystal_eV": {"r²SCAN": 1.6, "PBEsol": 1.36, "RPBE": 1.34}, "easiest_direction_less_the_perfect_crystal_eV": {"r²SCAN": 0.28, "PBEsol": 0.27, "RPBE": 0.32}, "agreement": "The methods agree on the sign. In r²SCAN, PBEsol and RPBE the migration barrier is higher along the interface. They span 0.05 eV, or 16% of the largest.", "with_the_segregation_energy_counted": {"about": "That difference plus the segregation energy is the change in the activation energy of the flux that this defect carries, while it's dilute and in equilibrium with the perfect crystal. A strongly bound one soon fills its sites, and then gains less. Another defect may carry more.", "easiest_direction_less_the_perfect_crystal_eV": {"r²SCAN": -0.17, "PBEsol": -0.19, "RPBE": -0.16}, "agreement": "The methods agree on the sign. In r²SCAN, PBEsol and RPBE that flux has a lower activation energy along the interface. They span 0.03 eV, or 16% of the largest."}, "log10_rates": {"about": "The common logarithm of (kT/h) exp(−E/kT), per second, with that migration barrier as E. The prefactor is assumed, and entropies and correlation are left out, so it may be off by a few powers of ten. It's for a defect that is already there.", "at_100_C": {"easiest direction": {"r²SCAN": -14.8, "PBEsol": -11.7, "RPBE": -11.7, "spread": 3.1}, "perfect crystal": {"r²SCAN": -11.0, "PBEsol": -8.0, "RPBE": -7.2, "spread": 3.8}}, "at_400_C": {"easiest direction": {"r²SCAN": -2.2, "PBEsol": -0.5, "RPBE": -0.5, "spread": 1.7}, "perfect crystal": {"r²SCAN": -0.1, "PBEsol": 1.5, "RPBE": 2.0, "spread": 2.1}}}}, "structures": {"of": "N as an interstitial, at the interface, relaxed in r²SCAN", "cell_A": [[6.0007, 6.0007, 0.0], [-12.0015, 6.0007, 0.0], [-0.9272, -0.064, 23.9931]], "interface_at_z_A": 12.0, "symbols": "Cu Cu Cu Cu Cu Cu Al Al Al Al Al Al Al Al Al Al Al Al N N N N N N N N N N N N N N N Ta Ta Ta Ta Ta Ta Ta Ta Ta Ta Ta Ta Ta Ta Ta Cu Cu Cu Cu Cu Cu Al Al Al Al Al Al Al Al Al Al Al Al Cu Cu Cu Cu Cu Cu Al Al Al Al Al Al Al Al Al Al Al Al Cu Cu Cu Cu Cu Cu Al Al Al Al Al Al Al Al Al Al Al Al Cu Cu Cu Cu Cu Cu Al Al Al Al Al Al Al Al Al Al Al Al Ta Ta Ta Ta Ta Ta Ta Ta Ta Ta Ta Ta Ta Ta Ta N N N N N N N N N N N N N N N Ta Ta Ta Ta Ta Ta Ta Ta Ta Ta Ta Ta Ta Ta Ta N N N N N N N N N N N N N N N Ta Ta Ta Ta Ta Ta Ta Ta Ta Ta Ta Ta Ta Ta Ta Al Cu Al N", "lowest_form_A": [[-6.84, 4.75, 23.86], [-3.06, 8.53, 23.86], [-11.8, 5.64, 23.96], [-9.94, 7.49, 23.96], [0.02, 4.35, 0.05], [-1.68, 2.67, 0.04], [-3.83, 6.52, 0.21], [-0.23, 8.9, 1.35], [-1.0, 6.49, 0.24], [-4.47, 9.22, 0.33], [-8.41, 5.08, 0.23], [-7.11, 9.76, 0.19], [-6.54, 7.14, 0.32], [2.37, 4.18, 0.43], [1.74, 6.92, 0.22], [0.64, 2.03, 0.43], [4.48, 6.3, 0.42], [-3.81, 3.68, 0.26], [0.07, 7.65, 20.4], [0.88, 4.84, 20.41], [-2.72, 8.46, 20.39], [-1.93, 5.66, 20.37], [-1.14, 2.86, 20.42], [-5.54, 9.25, 20.35], [-4.74, 6.47, 20.36], [-3.93, 3.65, 20.37], [2.88, 6.84, 20.41], [-8.33, 10.06, 20.38], [-7.52, 7.26, 20.35], [-6.74, 4.45, 20.39], [-10.32, 8.06, 20.36], [-9.53, 5.26, 20.32], [-12.33, 6.05, 20.37], [-4.31, 2.05, 21.84], [2.48, 5.23, 21.94], [-1.12, 8.83, 21.93], [-0.34, 6.02, 21.84], [0.49, 3.23, 21.89], [-3.97, 9.68, 21.79], [-3.15, 6.85, 21.8], [-2.37, 4.08, 21.85], [-1.52, 1.22, 21.89], [-6.73, 10.42, 21.82], [-5.95, 7.66, 21.87], [-5.14, 4.86, 21.81], [-8.71, 8.44, 21.81], [-7.97, 5.68, 21.79], [-10.72, 6.43, 21.77], [-2.6, 8.0, 2.07], [-5.35, 5.28, 2.08], [-8.19, 8.42, 1.94], [-5.78, 10.88, 1.92], [-2.84, 2.01, 1.95], [0.62, 5.5, 1.99], [-7.73, 4.35, 3.26], [-3.29, 5.98, 3.32], [-4.58, 3.15, 3.36], [-6.44, 7.2, 3.29], [-7.68, 10.34, 3.28], [-9.66, 6.31, 2.53], [-4.53, 9.15, 3.24], [-0.55, 1.18, 2.98], [-1.34, 3.98, 2.46], [2.5, 6.16, 3.34], [1.49, 3.19, 3.02], [-0.52, 7.23, 3.39], [-5.55, 5.18, 4.47], [-2.57, 8.18, 4.44], [-5.48, 11.25, 4.24], [-8.57, 8.08, 4.26], [0.42, 5.13, 4.36], [-2.46, 2.27, 4.3], [-4.64, 7.23, 5.6], [-6.54, 3.1, 5.6], [-1.55, 6.14, 5.68], [-3.55, 10.19, 5.65], [-10.59, 7.24, 5.44], [-6.54, 9.17, 5.37], [-7.62, 6.03, 5.62], [2.53, 4.2, 5.52], [1.43, 7.18, 5.57], [-0.42, 3.16, 5.58], [4.46, 6.22, 5.49], [-3.44, 4.27, 5.5], [-2.6, 8.2, 6.87], [-5.5, 4.99, 6.87], [-8.52, 8.11, 6.65], [-5.56, 11.26, 6.64], [-2.48, 2.28, 6.68], [0.56, 5.18, 6.84], [-7.12, 3.54, 8.4], [-0.36, 0.12, 10.89], [-4.74, 2.58, 7.87], [-6.67, 6.94, 8.12], [-7.56, 10.11, 7.85], [-9.5, 6.12, 7.92], [-3.92, 7.13, 8.55], [-0.48, 1.18, 8.04], [-3.0, 4.58, 8.14], [2.68, 6.1, 7.9], [1.55, 3.12, 7.88], [-1.03, 6.48, 8.27], [-5.23, 5.06, 9.2], [-3.48, 9.69, 8.88], [-5.52, 11.0, 8.98], [-8.6, 8.19, 9.09], [-0.65, 3.87, 8.6], [-2.56, 2.24, 9.0], [-7.46, 7.2, 10.89], [-6.87, 4.5, 10.91], [-2.74, 8.47, 10.91], [-5.47, 9.28, 10.81], [1.67, 2.05, 10.82], [-8.31, 10.04, 10.76], [-9.59, 5.3, 10.82], [0.78, 4.82, 10.77], [0.04, 7.71, 10.82], [-1.15, 2.86, 10.86], [2.81, 6.84, 10.83], [-1.95, 5.65, 10.85], [-4.33, 2.06, 13.1], [2.47, 5.24, 13.09], [-1.12, 8.85, 13.12], [-0.32, 6.05, 13.11], [0.48, 3.25, 13.1], [-3.92, 9.66, 13.15], [-3.12, 6.85, 13.16], [-2.32, 4.06, 13.11], [-1.53, 1.25, 13.13], [-6.73, 10.45, 13.12], [-5.93, 7.67, 13.13], [-5.12, 4.85, 13.15], [-8.73, 8.46, 13.14], [-7.93, 5.66, 13.12], [-10.72, 6.45, 13.12], [0.07, 7.66, 14.59], [0.87, 4.86, 14.58], [-2.73, 8.46, 14.6], [-1.92, 5.66, 14.6], [-1.14, 2.86, 14.59], [-5.54, 9.27, 14.6], [-4.74, 6.46, 14.6], [-3.93, 3.66, 14.59], [2.86, 6.86, 14.58], [-8.34, 10.07, 14.59], [-7.53, 7.26, 14.59], [-6.74, 4.46, 14.59], [-10.34, 8.07, 14.59], [-9.54, 5.27, 14.6], [-12.34, 6.06, 14.59], [-4.33, 2.05, 16.03], [2.47, 5.26, 16.03], [-1.13, 8.85, 16.04], [-0.33, 6.05, 16.03], [0.47, 3.26, 16.03], [-3.93, 9.66, 16.03], [-3.13, 6.85, 16.04], [-2.33, 4.05, 16.03], [-1.53, 1.26, 16.03], [-6.73, 10.46, 16.02], [-5.93, 7.66, 16.03], [-5.13, 4.85, 16.03], [-8.73, 8.46, 16.03], [-7.93, 5.66, 16.03], [-10.73, 6.46, 16.02], [0.07, 7.66, 17.49], [0.87, 4.86, 17.49], [-2.73, 8.46, 17.48], [-1.93, 5.66, 17.49], [-1.13, 2.86, 17.49], [-5.53, 9.26, 17.48], [-4.73, 6.46, 17.48], [-3.93, 3.65, 17.49], [2.87, 6.86, 17.49], [-8.34, 10.06, 17.48], [-7.53, 7.26, 17.48], [-6.73, 4.45, 17.48], [-10.34, 8.06, 17.48], [-9.53, 5.26, 17.47], [-12.34, 6.06, 17.48], [-4.33, 2.05, 18.95], [2.47, 5.25, 18.96], [-1.13, 8.85, 18.95], [-0.32, 6.05, 18.95], [0.47, 3.25, 18.95], [-3.93, 9.65, 18.92], [-3.13, 6.85, 18.93], [-2.33, 4.05, 18.94], [-1.53, 1.25, 18.95], [-6.73, 10.46, 18.93], [-5.93, 7.65, 18.93], [-5.13, 4.85, 18.93], [-8.73, 8.46, 18.92], [-7.93, 5.65, 18.92], [-10.73, 6.46, 18.91], [-4.73, 6.55, 10.97], [-5.26, 8.91, 7.41], [-3.85, 3.61, 10.8], [-6.13, 1.94, 8.96]], "top_of_the_easiest_route_A": [[-6.84, 4.75, 23.86], [-3.06, 8.53, 23.86], [-11.8, 5.64, 23.96], [-9.94, 7.49, 23.96], [0.02, 4.35, 0.05], [-1.68, 2.67, 0.04], [-3.83, 6.52, 0.21], [-0.23, 8.9, 1.35], [-1.0, 6.49, 0.24], [-4.47, 9.22, 0.33], [-8.41, 5.08, 0.23], [-7.11, 9.76, 0.19], [-6.54, 7.14, 0.32], [2.37, 4.18, 0.43], [1.74, 6.92, 0.22], [0.64, 2.03, 0.43], [4.48, 6.3, 0.42], [-3.81, 3.68, 0.26], [0.07, 7.65, 20.4], [0.88, 4.84, 20.41], [-2.72, 8.46, 20.39], [-1.93, 5.66, 20.37], [-1.14, 2.86, 20.42], [-5.54, 9.25, 20.35], [-4.74, 6.47, 20.36], [-3.93, 3.65, 20.37], [2.88, 6.84, 20.41], [-8.33, 10.06, 20.38], [-7.52, 7.26, 20.35], [-6.74, 4.45, 20.39], [-10.32, 8.06, 20.36], [-9.53, 5.26, 20.32], [-12.33, 6.05, 20.37], [-4.31, 2.05, 21.84], [2.48, 5.23, 21.94], [-1.12, 8.83, 21.93], [-0.34, 6.02, 21.84], [0.49, 3.23, 21.89], [-3.97, 9.68, 21.79], [-3.15, 6.85, 21.8], [-2.37, 4.08, 21.85], [-1.52, 1.22, 21.89], [-6.73, 10.42, 21.82], [-5.95, 7.66, 21.87], [-5.14, 4.86, 21.81], [-8.71, 8.44, 21.81], [-7.97, 5.68, 21.79], [-10.72, 6.43, 21.77], [-2.57, 8.06, 2.08], [-5.34, 5.33, 2.05], [-8.23, 8.46, 1.95], [-5.79, 10.89, 1.92], [-2.84, 2.02, 1.95], [0.62, 5.5, 2.01], [-7.69, 4.42, 3.23], [-3.24, 6.02, 3.28], [-4.55, 3.2, 3.33], [-6.43, 7.28, 3.25], [-7.68, 10.36, 3.31], [-9.68, 6.35, 2.54], [-4.5, 9.2, 3.22], [-0.55, 1.2, 2.97], [-1.34, 4.0, 2.45], [2.5, 6.2, 3.37], [1.47, 3.24, 3.04], [-0.48, 7.26, 3.4], [-5.5, 5.25, 4.42], [-2.49, 8.24, 4.47], [-5.49, 11.28, 4.24], [-8.56, 8.14, 4.27], [0.43, 5.2, 4.41], [-2.43, 2.32, 4.3], [-4.55, 7.32, 5.5], [-6.44, 3.2, 5.58], [-1.52, 6.22, 5.73], [-3.52, 10.24, 5.55], [-10.61, 7.29, 5.4], [-6.56, 9.21, 5.45], [-7.56, 6.12, 5.56], [2.5, 4.27, 5.54], [1.48, 7.28, 5.6], [-0.4, 3.26, 5.69], [4.45, 6.27, 5.49], [-3.38, 4.34, 5.44], [-2.46, 8.29, 6.93], [-5.34, 5.25, 6.79], [-8.59, 8.21, 6.66], [-5.57, 11.32, 6.64], [-2.49, 2.35, 6.69], [0.56, 5.34, 6.91], [-7.26, 4.22, 8.02], [-0.39, 0.11, 10.93], [-4.94, 2.61, 8.01], [-6.65, 7.15, 8.07], [-7.38, 10.03, 8.03], [-9.33, 5.97, 7.65], [-3.9, 7.15, 8.52], [-0.43, 1.37, 7.97], [-2.99, 4.63, 8.05], [2.81, 6.1, 7.94], [1.7, 3.54, 8.12], [-1.0, 6.68, 8.4], [-5.22, 5.04, 9.15], [-3.44, 9.72, 8.98], [-5.28, 11.39, 8.98], [-8.89, 7.84, 9.04], [-0.68, 3.93, 8.59], [-2.63, 2.3, 9.0], [-7.42, 7.35, 10.88], [-6.91, 4.44, 10.82], [-2.72, 8.37, 10.88], [-5.53, 9.38, 10.7], [1.62, 2.08, 10.9], [-8.34, 9.98, 10.79], [-9.51, 5.46, 10.79], [0.8, 4.8, 10.78], [0.01, 7.65, 10.82], [-1.17, 2.87, 10.86], [2.82, 6.84, 10.83], [-1.92, 5.64, 10.81], [-4.35, 2.04, 13.11], [2.47, 5.24, 13.1], [-1.13, 8.84, 13.12], [-0.33, 6.04, 13.13], [0.46, 3.24, 13.12], [-3.94, 9.65, 13.13], [-3.13, 6.84, 13.14], [-2.34, 4.06, 13.11], [-1.54, 1.25, 13.14], [-6.73, 10.46, 13.12], [-5.93, 7.66, 13.12], [-5.14, 4.83, 13.14], [-8.73, 8.45, 13.14], [-7.93, 5.64, 13.11], [-10.73, 6.45, 13.15], [0.06, 7.65, 14.59], [0.87, 4.85, 14.59], [-2.74, 8.46, 14.59], [-1.93, 5.65, 14.6], [-1.14, 2.86, 14.6], [-5.54, 9.26, 14.59], [-4.74, 6.45, 14.6], [-3.94, 3.65, 14.59], [2.85, 6.85, 14.59], [-8.35, 10.06, 14.59], [-7.54, 7.26, 14.59], [-6.74, 4.45, 14.59], [-10.35, 8.06, 14.6], [-9.54, 5.26, 14.59], [-12.35, 6.06, 14.6], [-4.34, 2.05, 16.03], [2.46, 5.25, 16.03], [-1.13, 8.85, 16.03], [-0.33, 6.05, 16.04], [0.46, 3.25, 16.04], [-3.93, 9.65, 16.02], [-3.13, 6.85, 16.03], [-2.33, 4.05, 16.03], [-1.54, 1.25, 16.04], [-6.74, 10.46, 16.03], [-5.93, 7.65, 16.02], [-5.13, 4.85, 16.03], [-8.74, 8.46, 16.03], [-7.93, 5.65, 16.02], [-10.74, 6.46, 16.03], [0.07, 7.65, 17.49], [0.87, 4.85, 17.5], [-2.73, 8.45, 17.48], [-1.93, 5.65, 17.49], [-1.14, 2.85, 17.5], [-5.54, 9.25, 17.47], [-4.74, 6.45, 17.48], [-3.94, 3.65, 17.49], [2.86, 6.85, 17.5], [-8.34, 10.06, 17.48], [-7.53, 7.26, 17.47], [-6.74, 4.45, 17.48], [-10.34, 8.06, 17.48], [-9.54, 5.25, 17.47], [-12.34, 6.06, 17.48], [-4.33, 2.05, 18.95], [2.47, 5.25, 18.96], [-1.13, 8.85, 18.95], [-0.33, 6.05, 18.95], [0.47, 3.25, 18.96], [-3.93, 9.65, 18.92], [-3.13, 6.85, 18.93], [-2.33, 4.05, 18.94], [-1.53, 1.25, 18.96], [-6.73, 10.45, 18.93], [-5.93, 7.65, 18.92], [-5.13, 4.85, 18.93], [-8.73, 8.45, 18.92], [-7.93, 5.65, 18.92], [-10.73, 6.45, 18.92], [-4.78, 6.54, 10.96], [-5.01, 8.98, 7.3], [-3.92, 3.6, 10.8], [-7.09, 9.0, 9.63]]}, "notes_on_the_results": {"doubts": ["For N as an interstitial, at the interface: in this narrow cell it can travel through its periodic image, by a closed row of displaced atoms or by leaving a part of itself behind, which is no lone defect's route. Such forms, and the hops whose proposed paths do so, were set aside. ", "For N as an interstitial, at the interface: its lowest form also has Al of the clean cell over 0.7 Å from any site, as when the guest pushes an atom aside or takes its place, or the other material flexes. Its routes don't pass that form, so its barriers assume equilibrium between the forms, and leaving it may take more."]}, "run_times": ["search for forms and paths on the learned potential PET-MAD, 2 runs (199 atoms): 2,788 to 10,210 s each on 16 vCPUs (AMD EPYC, Intel Xeon).", "r²SCAN relaxations of forms, paths and saddles in the DFT code, 28 runs (199 atoms): 16 to 269 s each on one H100.", "force constants on the learned potential PET-MAD, from which DFT's optimiser starts, 16 runs (199 atoms): 75 to 451 s each on 8 vCPUs (AMD EPYC, Intel Xeon).", "search for forms and paths on the learned potential PET-MAD, 26 runs (97 to 199 atoms): 3 to 2,044 s each on 8 vCPUs (AMD EPYC, Intel Xeon).", "r²SCAN single point, with a search for lower electronic states, in the DFT code, 12 runs (198 to 199 atoms): 60 to 71 s each on one H100.", "PBEsol stresses of the perfect crystal, for its lattice, in the DFT code (6 atoms): 51 s on 16 vCPUs (AMD EPYC).", "PBEsol single point, with a search for lower electronic states, in the DFT code, 3 runs (199 atoms): 32 to 38 s each on one H100.", "RPBE stresses of the perfect crystal, for its lattice, in the DFT code (6 atoms): 49 s on 16 vCPUs (AMD EPYC).", "RPBE single point, with a search for lower electronic states, in the DFT code, 3 runs (199 atoms): 33 to 41 s each on one H100.", "PBEsol single point, with a search for lower electronic states, in the DFT code (198 atoms): 676 s on 16 vCPUs (AMD EPYC).", "RPBE single point, with a search for lower electronic states, in the DFT code (198 atoms): 931 s on 16 vCPUs (AMD EPYC).", "r²SCAN relaxations of forms, paths and saddles in the DFT code, 3 runs (97 atoms): 424 to 1,161 s each on 8 vCPUs (AMD EPYC, Intel Xeon).", "r²SCAN single point, with a search for lower electronic states, in the DFT code, 3 runs (96 to 97 atoms): 465 to 749 s each on 8 vCPUs (AMD EPYC, AMD EPYC 9755, Intel Xeon).", "PBEsol single point, with a search for lower electronic states, in the DFT code, 3 runs (96 to 97 atoms): 169 to 261 s each on 8 vCPUs (AMD EPYC).", "RPBE single point, with a search for lower electronic states, in the DFT code, 3 runs (96 to 97 atoms): 230 to 461 s each on 8 vCPUs (AMD EPYC, Intel Xeon)."]}